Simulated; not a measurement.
{"what": "The passage of one Re atom through monolayer 1H-TaS₂ with one Ta vacancy.", "series": ["Metals through monolayer 1H-TaS₂ with one Ta vacancy (the metal changes)", "Re through openings in monolayer 1H-TaS₂ (the opening changes)", "Re through sheets with one metal vacancy (the sheet changes)"], "method": "Plane-wave PAW DFT in our DFT code, with a smooth cutoff about 420 eV, Gaussian smearing of 0.1 eV, a dipole correction and a search for lower electronic states at each minimum and top. Structures, and every value that names no other method, are from rev-vdW-DF2 on a shifted 2×2 k-mesh, at its own lattice constant. The values of r²SCAN+rVV10, RPBE are single points at those structures, and not their own minima or saddles. RPBE has no dispersion. In our tests r²SCAN+rVV10 made cells of this sheet magnetic with no guest, which is probably false and makes that method's values noisy. Each value under energies includes the change that rev-vdW-DF2 gave on a shifted 4×4 k-mesh. The periodic cell is neutral, with one guest, and the sheet free-standing, with no substrate, metal film or field. Energies are static, with no zero-point or thermal terms, and with collinear spin and no spin–orbit coupling.", "search": "The learned potential PET-MAD-S 1.6 proposed the structures: it dropped the atom on up to ten spots of each face (or of one, where they're alike) and put it at 16 random places in the sheet, all within 2.5 Å of the defect's middle. The minima and tops given here were then relaxed in rev-vdW-DF2, with every atom free and the cell fixed, the tops by a climbing elastic band. The atom was also dropped into the widest channel, and straight over the potential's best landing, in rev-vdW-DF2 itself. The path is the lowest over all those hops, which may be joined through copies by symmetry. Hops that looked far lower than the highest weren't climbed. No path was tried on which the atom stays behind in place of one of the sheet's, so a lower route may exist.", "lab_check": "The barriers are unchecked, as we found no measured one for a metal's passage through a known opening. Against related measurements, mostly on supported sheets or bulk crystals, r²SCAN+rVV10 missed two of our marks. Taking a top under the free atom's energy plus 0.3 eV as passable, it gave 4 of 5 reported outcomes (3 of them inferred with DFT's help), but not the only one that was blocked, Au at bilayer silica. For K on graphene it gave a binding 46% (0.46 eV) stronger, and a height just over 7% lower, than those on graphite, against marks of 25% and 7%. It met our marks on 6 bond lengths in graphene's holes (1.2% off on average; 4 are EXAFS fits of N-doped carbon powders) and on adatoms' sites and magnetism (5 of 6 right, but not Co's site).", "known_errors": "The search can miss a lower path or minimum. A second one, with other random starts and twice the effort, moved 5 of 58 random cases' barriers by over 0.1 eV: one down by 0.4 eV (53%), and four up by 8 to 14%. Another learned potential led DFT to a barrier over 0.1 eV lower in 2 of 27 (by 4 to 5%), and to such a deeper minimum in 1 of 28 (by 7% of its binding). Cells about twice as large moved 10 barriers by 0.05 eV on average (1.5% of their mean, but 45% of the smallest), and their binding energies by up to 7%, though the cases that depend most on the k-mesh weren't among them. In 4 cases VASP, on the same structures, differed by up to 0.02 eV in the barrier (at most 8%) and up to 0.13 eV in the binding energy (29% of that one).", "definitions": "A minimum counts if the guest has pulled none of the sheet's atoms from its place and lies within 3.3 Å of the defect's axis, or else only where no other was found. A landing is the lowest such one that an atom dropped from that side relaxed into, which can lie within the sheet, or at which the proposed paths stopped at over 2.1 Å from the middle on that side, if the way from there has the same top. A barrier is the path's top over that landing, so it leaves out the energy to get away again afterwards. The binding energy is the free atom's and the empty sheet's, less that of the deepest minimum that counts, which needn't lie on the path. A height is over the sheet's middle plane, as that lies about the atom. The solid metal is hcp Re.", "doubts": ["Some of these results are doubtful; see the notes after them."], "empty_sheet": {"cell": "S32Ta15", "unstrained_lattice_constant_A": 3.325, "faces_are_alike": true, "widest_straight_channel_radius_to_the_nuclei_A": 1.86, "cell_moment_muB": {"rev-vdW-DF2": 0.0, "r²SCAN+rVV10": 0.96, "RPBE": 0.0}, "work_function_of_the_upper_face_eV": 5.86, "about": "This is the lowest form that was found from starts near the plain cut. One whose atoms have hopped to other sites could be lower.", "largest_move_as_the_opening_relaxed_A": 0.86}, "free_atom_moment_muB": {"rev-vdW-DF2": 5.0, "r²SCAN+rVV10": 5.0, "RPBE": 5.0}, "outcome": "A trap lies on the path, out of which the atom has to climb about 6.0 eV in rev-vdW-DF2, more than the barrier from above. A negative barrier means that those single points put the top's structure under the landing's, so that they show no barrier at that structure.", "energies": {"barrier_from_above_eV": {"rev-vdW-DF2": 0.02, "r²SCAN+rVV10": -0.1, "RPBE": -0.09}, "binding_energy_eV": {"rev-vdW-DF2": 12.7, "r²SCAN+rVV10": 12.84, "RPBE": 11.68}, "top_over_the_free_atom_eV": {"rev-vdW-DF2": -6.71, "r²SCAN+rVV10": -6.82, "RPBE": -5.91}, "top_over_the_deepest_minimum_eV": {"rev-vdW-DF2": 5.98, "r²SCAN+rVV10": 6.02, "RPBE": 5.77}, "deepest_minimum_over_the_solid_metal_eV": {"rev-vdW-DF2": -4.62}, "top_over_the_solid_metal_eV": {"rev-vdW-DF2": 1.37}}, "agreement": {"barrier_from_above": "The 3 functionals span 0.12 eV, and differ in sign.", "binding_energy": "The 3 functionals span 1.16 eV (9% of rev-vdW-DF2's value), and agree on the sign.", "top_over_the_free_atom": "The 3 functionals span 0.91 eV (14% of rev-vdW-DF2's value), and agree on the sign."}, "landing_from_above": {"height_A": 2.05, "nearest_neighbours_A": {"S": [2.19, 2.19, 2.19]}, "guest_hirshfeld_moment_muB": 0.0, "guest_bader_charge_e": 0.91, "sheet_bonds_opened": ["S–S from 2.12 to 3.25 Å", "S–S from 2.13 to 3.24 Å"], "largest_move_of_a_sheet_atom_A": 1.11, "cell_moment_muB": {"rev-vdW-DF2": 0.0, "r²SCAN+rVV10": 0.02, "RPBE": 0.44}, "work_function_of_the_upper_face_eV": 5.78}, "deepest_minimum": {"height_A": 0.0, "nearest_neighbours_A": {"S": [2.43, 2.43, 2.43, 2.43, 2.43, 2.43], "Ta": [3.23, 3.23, 3.27, 3.27, 3.27, 3.27]}, "guest_hirshfeld_moment_muB": 0.0, "guest_bader_charge_e": 0.84, "sheet_bonds_opened": ["S–S from 2.12 to 3.12 Å", "S–S from 2.13 to 3.15 Å"], "largest_move_of_a_sheet_atom_A": 0.83, "cell_moment_muB": {"rev-vdW-DF2": 0.0, "r²SCAN+rVV10": 0.02, "RPBE": 0.14}, "work_function_of_the_upper_face_eV": 6.08}, "top_of_the_path": {"height_A": 1.93, "nearest_neighbours_A": {"S": [2.2, 2.2, 2.2]}, "guest_hirshfeld_moment_muB": 1.31, "guest_bader_charge_e": 0.95, "sheet_bonds_opened": ["S–S from 2.12 to 3.26 Å", "S–S from 2.13 to 3.25 Å"], "largest_move_of_a_sheet_atom_A": 1.14, "cell_moment_muB": {"rev-vdW-DF2": 0.79, "r²SCAN+rVV10": 0.05, "RPBE": 0.83}, "work_function_of_the_upper_face_eV": 5.73, "energy_of_bending_the_sheet_alone_eV": 0.91}, "path": {"about": "From above to below, in rev-vdW-DF2, without the finer mesh. Energies count from the landing from above, and the images' include the smearing's entropy.", "steps": [{"minimum_eV": 0.0, "height_A": 2.05, "nearest_neighbours_A": {"S": [2.19, 2.19, 2.19]}}, {"hop": "climbed", "top_eV": 0.02, "images_height_A": [2.05, 1.93, 1.06, 0.22, 0.0], "images_eV": [0.0, 0.01, -1.21, -5.36, -5.99], "images_cell_moment_muB": [0.0, 0.8, 1.5, 0.0, 0.0]}, {"minimum_eV": -6.0, "height_A": 0.0, "nearest_neighbours_A": {"S": [2.43, 2.43, 2.43, 2.43, 2.43, 2.43], "Ta": [3.23, 3.23, 3.27, 3.27, 3.27, 3.27]}}, {"hop": "a copy of another by symmetry", "top_eV": 0.02, "images_height_A": [-0.0, -0.22, -1.06, -1.93, -2.05], "images_eV": [-5.99, -5.36, -1.21, 0.01, 0.0], "images_cell_moment_muB": [0.0, 0.0, 1.5, 0.8, 0.0]}, {"minimum_eV": 0.0, "height_A": -2.05, "nearest_neighbours_A": {"S": [2.19, 2.19, 2.19]}}], "crosses_this_far_from_the_axis_A": 0.0}, "structures": {"about": "Cartesian positions in Å, from rev-vdW-DF2, of the guest and of 24 of the sheet's atoms about its way.", "cell": [[13.302, 0.0, 0.0], [-6.651, 11.52, 0.0], [0.0, 0.0, 17.0]], "empty": ["S 1.64 -0.95 1.35", "S 1.39 -0.86 -0.76", "Ta -1.85 3.03 -0.14", "S -0.05 1.65 0.78", "S 0.00 1.89 -1.33", "S -1.63 4.79 1.53", "Ta 1.71 -3.12 0.14", "S 3.33 -3.81 -1.53", "Ta 3.54 0.04 0.10", "S 4.96 -0.98 -1.55", "Ta 1.81 3.04 -0.10", "S 3.31 1.97 1.58", "S 3.36 1.88 -1.58", "S 1.63 4.79 1.55", "S -4.95 -0.94 1.52", "S -3.30 -3.82 -1.52", "Ta -3.27 -0.07 -0.10", "S -1.78 -1.04 1.64", "S -1.80 -1.02 -1.65", "S -3.28 1.90 1.48", "S -3.36 1.91 -1.67", "Ta -1.69 -2.81 0.10", "S -0.03 -3.86 1.66", "S 0.01 -3.79 -1.48"], "landing_from_above": ["Re 0.00 0.00 2.11", "S 1.87 -1.08 1.77", "S 1.64 -0.95 -1.48", "Ta -1.62 2.90 -0.04", "S 0.00 2.16 1.77", "S 0.00 1.89 -1.46", "S -1.68 4.83 1.57", "Ta 1.71 -2.85 -0.05", "S 3.33 -3.86 -1.58", "Ta 3.32 -0.06 -0.05", "S 5.01 -0.95 -1.58", "Ta 1.62 2.90 -0.05", "S 3.32 1.92 1.48", "S 3.30 1.91 -1.57", "S 1.68 4.82 1.57", "S -5.02 -0.96 1.57", "S -3.33 -3.86 -1.59", "Ta -3.32 -0.05 -0.04", "S -1.87 -1.08 1.77", "S -1.64 -0.94 -1.47", "S -3.32 1.92 1.49", "S -3.30 1.90 -1.57", "Ta -1.70 -2.85 -0.05", "S 0.00 -3.83 1.48", "S 0.00 -3.81 -1.57"], "deepest_minimum": ["Re -0.01 0.01 0.00", "S 1.60 -0.92 1.56", "S 1.60 -0.92 -1.56", "Ta -1.60 2.81 0.00", "S 0.01 1.85 1.57", "S 0.01 1.85 -1.57", "S -1.67 4.78 1.55", "Ta 1.63 -2.83 0.00", "S 3.30 -3.82 -1.56", "Ta 3.27 0.00 0.00", "S 4.96 -0.95 -1.56", "Ta 1.63 2.83 0.00", "S 3.32 1.92 1.56", "S 3.32 1.92 -1.56", "S 1.67 4.78 1.57", "S -4.98 -0.94 1.55", "S -3.30 -3.84 -1.57", "Ta -3.24 -0.02 0.00", "S -1.60 -0.93 1.57", "S -1.60 -0.93 -1.57", "S -3.33 1.92 1.54", "S -3.33 1.92 -1.54", "Ta -1.64 -2.83 0.00", "S 0.00 -3.83 1.56", "S 0.00 -3.83 -1.56"], "top_of_the_path": ["Re 0.00 0.00 2.01", "S 1.89 -1.09 1.78", "S 1.64 -0.94 -1.47", "Ta -1.62 2.90 -0.03", "S 0.00 2.19 1.78", "S 0.00 1.90 -1.46", "S -1.68 4.83 1.57", "Ta 1.71 -2.85 -0.04", "S 3.33 -3.86 -1.58", "Ta 3.32 -0.06 -0.04", "S 5.01 -0.95 -1.58", "Ta 1.62 2.90 -0.04", "S 3.33 1.92 1.48", "S 3.30 1.90 -1.57", "S 1.69 4.82 1.57", "S -5.02 -0.96 1.57", "S -3.33 -3.86 -1.59", "Ta -3.32 -0.05 -0.03", "S -1.89 -1.10 1.78", "S -1.64 -0.94 -1.46", "S -3.33 1.92 1.49", "S -3.29 1.90 -1.57", "Ta -1.70 -2.86 -0.04", "S 0.00 -3.84 1.48", "S 0.00 -3.81 -1.57"]}, "notes_on_the_results": {"doubts": ["The top is a crossing of two electronic states, and not a smooth saddle. Other functionals would put that crossing elsewhere, so their single points there are probably too low."]}, "run_times": ["relaxation with rev-vdW-DF2 in our DFT code (3 atoms): 9 s on 8 vCPUs (AMD EPYC).", "starting structures, relaxed by the learned potential PET-MAD-S 1.6 (47 atoms): 48 s on 4 vCPUs (AMD EPYC).", "rev-vdW-DF2 relaxations in our DFT code, with searches for lower electronic states, 26 runs (47 to 48 atoms): 83 to 2,826 s each on 16 vCPUs (AMD EPYC, AMD EPYC 9755, Intel Xeon).", "a search for resting places and paths, by the learned potential PET-MAD-S 1.6 (48 atoms): 114 s on 8 vCPUs (AMD EPYC).", "rev-vdW-DF2 climbing elastic band in our DFT code, with a search for lower electronic states at its top, 2 runs (48 atoms): 1,037 to 2,922 s each on 16 vCPUs (Intel Xeon).", "single points in our DFT code, with searches for lower electronic states, by rev-vdW-DF2, r²SCAN+rVV10, RPBE, 5 runs (1 to 48 atoms): 68 to 5,250 s each on 16 vCPUs (AMD EPYC, Intel Xeon).", "single points in our DFT code, with searches for lower electronic states, by rev-vdW-DF2 (47 atoms): 391 s on 16 vCPUs (Intel Xeon).", "rev-vdW-DF2 relaxation of the solid metal in our DFT code (2 atoms): 13 s on 8 vCPUs (Intel Xeon)."]}